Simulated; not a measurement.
{"formula": "MgBeSn2As4", "space_group": "I-4", "property": "surface energy and band edges", "of": {"face": "(1 0 1)", "terminations": ["half a plane of Mg, with As at 0.72 Å beneath it as cut", "half a plane of Mg, with As at 0.45 Å beneath it as cut"]}, "method": {"name": "r²SCAN+rVV10 on a slab, with HSE06 for the band edges that are marked so", "program": "dft", "known_error": "We haven't tested such a face's values against measurement."}, "notes": ["The surface stress is rough: in our test on one face of a metal, it went from 0.8 to 1.9 N/m with the mesh and the thickness.", "The cut leaves half of one plane on each side, and a face that ends in a whole plane can have very different values.", "The cut breaks 5.3 Mg–As (2.57 Å), 2.6 Be–As (2.28 Å) and 2.6 Sn–As (2.63 Å) bonds per nm², for the two new faces together.", "The slab's two sides differ, so its energy and stress are their means, and any pair of numbers is in the order of the terminations.", "The slab is bare and stoichiometric. A learned potential (PET-OMat) chose its cut and starting positions, from which r²SCAN+rVV10 relaxed it, with its middle held. A reconstruction may have been missed.", "The remaining notes are on the crystal's structure and ground state.", "With spin–orbit coupling a gap in r²SCAN+rVV10 is usually too narrow, so it needn't be nearer the real one than the gap without."], "caution": "Some of these results are doubtful; see the notes after them.", "structure": {"cell": {"a": 5.787, "c": 11.729}, "sites": [["Mg", "2a", 0, 0, 0], ["Be", "2c", 0, 0.5, 0.25], ["Sn", "2b", 0, 0, 0.5], ["Sn", "2d", 0, 0.5, 0.75], ["As", "8g", 0.2217, 0.273, 0.1341]], "relaxed_in": "r²SCAN+rVV10", "starting_structure": "a calculated one from the Open Quantum Materials Database", "slab": {"atoms": 64, "thickness_A": 20.8, "surface_cell": {"a": 5.79, "b": 13.08, "gamma": 90.0}}}, "values": {"mean_surface_energy_J_per_m2": 1.0, "ionisation_energy_eV": null, "electron_affinity_eV": null, "mean_tensile_surface_stress_averaged_over_directions_N_per_m": 1.3, "outer_atoms_move_out_from_slab_middle_A": [{"Mg": -0.85}, {"Mg": -0.68}]}, "ground_state": {"method": "r²SCAN+rVV10", "program": "dft", "energy_above_hull_meV_per_atom": 23, "magnetic_order": "none"}, "notes_on_the_results": {"notes": ["Once relaxed, the slab seems to have an electric field inside, which tilts its levels from one face to the other. So its levels are unreliable, and aren't given as values.", "Relaxing forms new As–As bonds of 2.54 Å.", "It moves Mg atoms by up to 1.6 Å, so the values are of a face that has rearranged, and may no longer end as it was cut.", "The slab has no gap, because its faces have states of their own or charge passes between them. Moments or a larger reconstruction could open a gap and lower the energy.", "The values leave out spin–orbit coupling, which takes the crystal's gap from 0.92 to 0.82 eV, and can move both band edges.", "Another cut of this face, which the learned potential puts about as low or lower, wasn't calculated to the end or failed a check.", "The remaining notes are on the crystal's structure and ground state.", "At its size, the gap in r²SCAN+rVV10 is typically 20 to 40% too narrow, by our tests, and can be under half the real one."]}, "run_times": {"this_property": ["The learned potential PET-OMat, first guess at the structure, which DFT may not use (8 atoms): 11 s on 4 vCPUs (AMD EPYC).", "The learned potential PET-OMat, screening and relaxations of candidate slabs, 3 runs (at most 128 atoms): from 89 s (1 face) to 7.9 min (14 faces) on 16 vCPUs (AMD EPYC), summing to 11 min.", "r²SCAN+rVV10 single point, 21 runs: from 14 s (24 atoms, 9 k-points, cell with vacuum) to 4.3 min (64 atoms, 50 k-points, cell with vacuum) on 16 vCPUs (AMD EPYC), summing to 26 min.", "r²SCAN+rVV10 single point, 2 runs (8 atoms): 18 s (144 k-points) and 19 s (140 k-points) on 4 vCPUs (AMD EPYC).", "r²SCAN+rVV10 relaxation in a fixed cell, 7 runs (cell with vacuum): from 34 s (24 atoms, 16 k-points, 5 steps) to 4.5 min (64 atoms, 21 k-points, 8 steps) on 16 vCPUs (AMD EPYC), summing to 13 min.", "r²SCAN+rVV10 single point with band energies, 2 runs (cell with vacuum): 67 s (40 atoms, 16 k-points, bands at 20 k-points) and 3.1 min (64 atoms, 15 k-points, bands at 22 k-points) on 16 vCPUs (AMD EPYC).", "r²SCAN+rVV10 single point with band energies, 2 runs (8 atoms, bands at 1 k-point): 7 s (75 k-points) and 12 s (5×5×5 k-mesh) on 4 vCPUs (AMD EPYC).", "HSE06 single point with band energies (8 atoms, 75 k-points, bands at 2 k-points): 17 s on 16 vCPUs (AMD EPYC).", "HSE06 single point, 3 runs (cell with vacuum): from 70 s (24 atoms, 9 k-points) to 8.7 min (48 atoms, 8 k-points) on 16 vCPUs (AMD EPYC), summing to 13 min.", "Together these used 18 vCPU-hours.", "These runs were for 4 cuts of its faces together."]}}